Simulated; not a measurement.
{"formula": "Mo2Co3Ga", "space_group": "P6_3/mmc", "property": "magnetic moments under pressure", "method": {"name": "r²SCAN, from cells of slightly less and more volume with the shape and atoms relaxed, at 0 K", "program": "dft", "known_error": "In our tests of r²SCAN on three strongly magnetic metals, the net moment's fall with pressure was within 12% of the measured one in two of them, but three times too small in YFe₂, and in 29 crystals whose d ln m/d ln V was 1 or more, another meta-GGA found no magnetic order in half, and typically differed by a factor of two in the rest."}, "notes": ["The remaining notes are on the crystal's structure and ground state.", "r²SCAN puts the magnetic metals Cr, Fe and Co too low in energy beside many of their compounds, so one that has been made can seem unstable, most of all where that element is among its competing phases.", "r²SCAN can give a metal moments that are too large, or that the real one lacks, and can choose the wrong order."], "caution": "Some of these results are doubtful; see the notes after them.", "values": {"log_moment_slope_with_log_volume": 0.74, "hydrostatic_bulk_modulus_GPa": 221}, "structure": {"cell": {"a": 4.735, "c": 7.92}, "sites": [["Mo", "4f", "1/3", "2/3", 0.0683], ["Co", "6h", 0.8275, 0.655, 0.25], ["Ga", "2a", 0, 0, 0]], "relaxed_in": "r²SCAN", "starting_structure": "a calculated one, made by putting other elements into a structure from the Materials Project or the Crystallography Open Database and relaxing it with the learned potential PET-OMat"}, "ground_state": {"method": "r²SCAN", "program": "dft", "energy_above_hull_meV_per_atom": 80, "magnetic_order": "ferromagnetic"}, "notes_on_the_results": {"notes": ["With 2% less and more volume (steps of 0.02 in ln V), and the shape and atoms relaxed, in the same magnetic order, the pressure changes by +4.61 and −4.24 GPa, which is a bulk modulus of 221 GPa. Each 1% of volume changes a by 0.30% and c by 0.39%.", "The integral of the spin density's size, which is 1.14 μB per atom, changes by −1.58% when squeezed and by +1.40% when stretched, so d ln m/d ln V is 0.74. The net moment changes by −0.084 and +0.071 μB per formula unit.", "Its elastic constants didn't settle whether the structure is mechanically stable, and these results are for it with its symmetry kept."]}, "run_times": {"this_property": ["r²SCAN relaxation in a fixed cell, 5 runs (12 atoms, 847 k-points, spin-polarised): from 23 s to 44 s (both of those: 3 steps) on 16 vCPUs, summing to 2.8 min."]}}